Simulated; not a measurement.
{"formula": "TlBa3US6", "space_group": "R-3c", "property": "refractive index and optical absorption", "method": {"name": "r²SCAN+rVV10 by independent particles, moved to HSE06's gap, without excitons, local fields, phonons or spin–orbit coupling", "program": "dft", "known_error": "We have no test on magnets, and in our tests on 54 other crystals with direct gaps over 1.2 eV, it missed the refractive index measured below the gap by 3% on average."}, "notes": ["In a magnet one shift for all transitions is crude, and those within an ion's own shell, which colour many such crystals, are missing. With Tl and uranium, spin–orbit coupling could lower the edge by anything from almost nothing to about 1.2 eV, and no value from this spectrum is corrected for that. If p, d or f levels of Tl and uranium form a band edge, spin–orbit coupling mixes them, which can brighten a weak or forbidden transition, though not one that parity forbids, and can shrink the spread between polarisations. r²SCAN+rVV10 misplaces the f levels of uranium, so the transitions from or to them are unreliable.", "Spin–orbit coupling, which is left out, splits a partly filled f shell, and may change the gap and this spectrum markedly.", "The onsets share the error of HSE06's gap. We have no test on such magnets, and in our tests on four magnetic dioxides of actinides HSE06 missed the measured gap by 0.3 eV on average.", "Coordinates of k are in the reciprocal axes of the conventional cell.", "The remaining notes are on the crystal's structure and ground state.", "A partly filled 5f shell has several states in r²SCAN, and a calculation can end in one that is up to 0.1 eV per atom above the lowest, with another gap and another ranking of the magnetic orders.", "The ground state's moments on uranium are the spins alone, without the orbital moments that spin–orbit coupling brings. The real moments on uranium, and their order, may be quite different, or they may vanish.", "r²SCAN puts the filled 5f levels of uranium too high and the empty ones too low, so the real gap may be much wider than r²SCAN's.", "With spin–orbit coupling a gap in r²SCAN+rVV10 is usually too narrow, so it needn't be nearer the real one than the gap without.", "r²SCAN+rVV10 can choose the wrong magnetic order, or give one to a crystal that really has none."], "structure": {"cell": {"a": 12.04, "c": 15.295}, "sites": [["Tl", "6a", 0, 0, 0.25], ["Ba", "18e", 0.3656, 0, 0.25], ["U", "6b", 0, 0, 0], ["S", "36f", 0.0265, 0.191, 0.4021]], "relaxed_in": "r²SCAN+rVV10", "starting_structure": "a guess, made by putting other elements into another crystal's structure, and relaxing or resizing it with learned potentials"}, "values": {"refractive_index_at_long_wavelengths": 2.4, "electronic_permittivity": 5.74, "refractive_index_at_589_nm": 2.59, "refractive_index_at_589_nm_by_polarisation": {"across c": 2.56, "along c": 2.64}, "birefringence_at_long_wavelengths": 0.066, "birefringence_at_589_nm": 0.078, "abbe_number": null, "onset_of_direct_absorption_at_1_per_μm_eV": 2.56, "onset_above_band_gap_eV": 0.45, "onset_of_direct_absorption_at_10_per_μm_eV": 3.06, "direct_absorption_at_589_nm_per_μm": 0, "efficiency_of_an_ideal_solar_cell_0.5_μm_thick_by_direct_absorption_percent": 10.7}, "ground_state": {"method": "r²SCAN+rVV10", "program": "dft", "energy_above_hull_meV_per_atom": 0, "magnetic_order": "antiferromagnetic"}, "notes_on_the_results": {"notes": ["Every transition is moved up by 0.76 eV, which makes the least direct gap 2.14 eV, as in HSE06. The band gap in HSE06 is 2.11 eV, and without phonons nothing is absorbed between the two.", "The transition across r²SCAN+rVV10's least direct gap, at the zone-boundary point k = (0, 0.5, 1), is forbidden or nearly so: its Kane energy 2|p|²/m is under 0.01 eV. The first transition at that point whose mean Kane energy is 1 eV or more lies 2.38 eV higher.", "Direct absorption that is under 1 per μm, but can still matter in a thick piece, begins at the least direct gap of 2.14 eV.", "Some polarisation reaches 1 per μm at 2.53 eV, and at 2.71 eV all of them do, a spread of 0.18 eV. By axis, it is first reached at 2.53 eV across c and 2.71 eV along c.", "Up to 9 eV, the mean ε₂, smoothed by 0.1 eV, has peaks of 4.1 at 3.9 eV, 6.9 at 5.7 eV and 7.9 at 6.5 eV.", "The mean index rises by 0.2176 from 656 to 486 nm, for an Abbe number of 7.3, which doesn't count, since the crystal absorbs at or near those wavelengths.", "Sunlight (AM1.5G) offers 12.3 mA/cm² above the band gap of 2.11 eV, of which a film 500 nm thick on a mirror, with no reflection at its front, absorbs 6.5. With only the radiative loss of a perfect absorber with that gap, a film's efficiency would be 10.7%.", "The remaining notes are on the crystal's structure and ground state.", "The spins lie 7.4 Å or more apart and hardly couple, so they would be paramagnetic at all but the lowest temperatures."]}, "run_times": {"this_property": ["HSE06 single point with band energies (22 atoms, 3×3×3 k-mesh, bands at 3 k-points, spin-polarised): 13 min on 16 vCPUs (Intel Xeon).", "HSE06 single point with band energies (22 atoms, 3×3×3 k-mesh, bands at 3 k-points, spin-polarised): 3.8 min on 32 vCPUs (AMD EPYC).", "PBEsol+U single point, 2 runs (22 atoms, 4 k-points, spin-polarised): 22 to 33 s each on 4 vCPUs (Intel Xeon).", "PBEsol+U search for the lowest filling of the orbitals (22 atoms, 4 k-points, spin-polarised, light settings): 29 s on 4 vCPUs (Intel Xeon).", "r²SCAN+rVV10 single point with independent-particle optics, 2 runs (22 atoms, 54 k-points, spin-polarised): 84 s (1 k-point for the optics, 89 empty bands) and 90 min (167 empty bands, k·p interpolation between the k-points) on 16 vCPUs (Intel Xeon).", "Together these used 30 vCPU-hours."]}}